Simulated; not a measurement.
{"formula": "CuInSe2", "space_group": "P3m1", "property": "lattice thermal conductivity", "of": {"temperature_K": 600}, "method": {"name": "the phonons' Boltzmann equation with three-phonon, four-phonon and isotope scattering but none by electrons, and wave-like tunnelling between branches, on forces from r²SCAN+rVV10", "program": "The DFT code, phono3py 4.13 and FourPhonon 1.3, with our own scripts for the force constants", "known_error": "In our tests near 300 K, some in PBEsol, crystals that were too anharmonic for this method or had imaginary modes came out at 0.3 to 4 times the measured value."}, "notes": ["The crystal is taken as perfectly ordered, and any mixing of its elements on one kind of site, as in a solid solution, would usually lower the conductivity, and greatly if their masses differ widely.", "An element's sites are numbered in the order in which the structure lists them.", "The supercells' electrons are smeared by 0.2 eV, which weakens any anomaly that comes from the Fermi surface.", "Wavevectors q are in the reciprocal axes of the conventional cell.", "The remaining notes are on the crystal's structure and ground state.", "r²SCAN+rVV10 puts Cu's and Ag's filled d levels too high, so such a compound's gap is typically 0.6 to 1.1 eV too narrow, and can close."], "caution": "Some of these results are doubtful; see the notes after them.", "values": {"conductivity_W_per_m_K": null}, "structure": {"cell": {"a": 4.074, "c": 6.74}, "sites": [["Cu", "1a", 0, 0, 0], ["In", "1b", "1/3", "2/3", 0.4433], ["Se", "1a", 0, 0, 0.6289], ["Se", "1b", "1/3", "2/3", 0.0683]], "relaxed_in": "r²SCAN+rVV10", "starting_structure": "a calculated one from the Alexandria database"}, "ground_state": {"method": "r²SCAN+rVV10", "program": "dft", "energy_above_hull_meV_per_atom": 67, "magnetic_order": "none"}, "notes_on_the_results": {"notes": ["The conductivity isn't settled, since in displacements as large as thermal motion's at 600 K the cubic forces are 34.0% of the harmonic ones, and we trust force constants of the lattice at rest only up to 30%. The fitted force constants give no imaginary phonon.", "Its phonons' widths are on average 10.0% of their frequencies, where we trust this perturbation theory only up to 8%. Without four-phonon scattering, whose calculated rates are unsure once they are so high, the mean width would be 5.7%. The solution itself came to 1.77 W/(m K), as a mean over directions. That and the figures below may be far off, and count as no values. In our tests, crystals that were too anharmonic mostly came out at 0.4 to 0.9 times their measured conductivities, but CuI at 4 times. The force constants were fitted to the forces in 150 randomly displaced supercells, without the long-range forces of Born charges, which need a gap.", "By direction, the solution came to 2.06 W/(m K) in the plane of a and b, and 1.19 along c.", "In r²SCAN+rVV10 the crystal has no gap, or one of under 0.1 eV. Heat that electrons carry, which is most of a good metal's, is left out, and so is their scattering of phonons. In our test, InAs, InSb and black phosphorus, whose calculated gaps are under 0.1 eV, came within 13% of their measured conductivities. Cu, TiC and θ-TaN came within 15% of the lattice's part in published calculations that have that scattering, but W was 4 times as high. Al was about 2 to 3.5 times as high as published even without it. TiN, HfN, TaC and NbC, which were checked for their high values, were 4 to 9 times as high as published lattice parts.", "The heat capacity is 1.69 MJ/(m³ K). In displacements as large as classical thermal motion's, the cubic forces are 34% of the harmonic ones. The strongest bonds set that figure, which says little of a loosely held atom. Over all the modes, most of which carry little heat, the phonons' widths are on average 10.0% of their frequencies, and would be 5.7% without four-phonon scattering. Four-phonon collisions make 36% of the scattering of those that carry the heat.", "Half of the heat is carried by phonons below 31 cm⁻¹, and nine tenths below 62, in a spectrum that reaches 250 and whose widest gap runs from 212 to 230. Half is carried by free paths of over 23 nm, in modes that hold 1.0% of the heat capacity. Half is carried by phonons that are faster than 1.7 km/s, and half by those that live longer than 14 ps. These medians follow whichever modes still carry the heat, so more scattering can raise them.", "By frequency, in steps of 10 cm⁻¹ from zero, the shares of the heat are 7, 22, 19, 17, 14, 9, 5 and 2%, with 4% above 80. By branch, counted from the lowest at each wavevector, the first 6 carry 28, 35, 17, 12, 6 and 1%, and the other 6 together 1%.", "These are the 8 modes with the largest shares of the heat on this mesh of 3,971 wavevectors, each with its number of equivalent wavevectors, its frequency, speed and lifetime, and their joint share: branch 3 at q = (1/19, 0, 0), ×6, 20 cm⁻¹, 3.9 km/s, 51 ps, 5.6%; branch 2 at q = (1/19, 0, 0), ×6, 9 cm⁻¹, 1.8 km/s, 170 ps, 4.1%; branch 1 at q = (1/19, 0, 0), ×6, 7 cm⁻¹, 1.5 km/s, 110 ps, 1.9%; branch 1 at q = (1/19, 1/19, 1/11), ×12, 17 cm⁻¹, 1.8 km/s, 55 ps, 1.8%; branch 2 at q = (1/19, 0, 1/11), ×6, 15 cm⁻¹, 2.2 km/s, 57 ps, 1.8%; branch 2 at q = (0, 1/19, 1/11), ×6, 15 cm⁻¹, 2.2 km/s, 53 ps, 1.7%; branch 1 at q = (0, 1/19, 1/11), ×6, 11 cm⁻¹, 1.7 km/s, 93 ps, 1.6%; branch 2 at q = (1/19, 1/19, 1/11), ×12, 20 cm⁻¹, 2.3 km/s, 29 ps, 1.6%. The modes nearest Γ also stand for the longer waves that the mesh misses, so their shares, and those of the lowest frequencies, depend on the mesh. The four-phonon rates are sampled at random, so the lifetime and share of a mode that is scattered mostly that way can be far off.", "It would be 61% higher without four-phonon scattering, the same with one isotope of each element, and 2% lower by relaxation times, which treat every collision as resisting the flow. Tunnelling between modes gives 7% of it, or 0.13 W/(m K), which is left out of the shares of the heat above. Our own correction for the longest sound waves, which phono3py's mesh samples poorly, gives 9% of the conductivity. In grains of 100 nm, whose walls scatter every phonon, it is 1.29 W/(m K), or 73% as much. That includes 0.13 W/(m K) of tunnelling, which was calculated again with the walls' scattering added to the modes' widths. Of the heat in those grains, tunnelling aside, half is carried below 38 cm⁻¹ and nine tenths below 68, and the lowest three branches carry 73%. With tunnelling, the conductivity within such a grain is 1.50 W/(m K) along a, 1.50 along b and 0.87 along c. Tunnelling isn't calculated again for the mean values without four-phonon scattering and with one isotope of each element, but is held at 0.13 W/(m K).", "By the fitted force constants, the lowest optical mode at Γ is 32 cm⁻¹, moving the atoms mostly perpendicular to c, with 44% of its kinetic energy on Se (30% on Se2 and 14% on Se1), 29% on In and 27% on Cu; and the lowest mode of the waves that double the cell, at A, is 25 cm⁻¹, moving the atoms mostly perpendicular to c, with 47% of its kinetic energy on Se (31% on Se2 and 16% on Se1), 26% on In and 26% on Cu. Under 40 cm⁻¹ the fit can be off by tens of cm⁻¹, and can hide a weak instability. A mode can be low because its atoms are heavy, so these shares needn't show which atom is held most loosely.", "At 600 K its phonons are strongly damped. Heat then also shifts their frequencies, which is left out, and can change the value by a third or more.", "A separate calculation of its harmonic spectrum, by frozen waves, found no imaginary mode at its own wavevectors.", "The remaining notes are on the crystal's structure and ground state.", "The crystal lies 67 meV per atom above another structure of this formula, a measured one (COD 1563481) in space group I-42d."]}, "run_times": {"this_property": ["Drawing of randomly displaced supercells: 1 s on 4 vCPUs (Intel Xeon).", "r²SCAN+rVV10 single point, 154 runs: from 10 s (16 atoms, 36 k-points) to 55 s (32 atoms, 80 k-points) on 16 vCPUs, summing to 57 min.", "phono3py and FourPhonon, phonon Boltzmann transport with three-phonon scattering and randomly sampled four-phonon processes, after a fit of force constants to given forces (4 atoms, 3,971 three-phonon q-points): 4.9 min on 16 vCPUs (AMD EPYC).", "Together these used 16 vCPU-hours."]}}